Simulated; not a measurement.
{"formula": "CsTlF3", "space_group": "Fm-3m", "property": "band gap", "method": {"name": "HSE06, without phonons or spin–orbit coupling, but for the values that name the coupling", "program": "dft", "known_error": "In our tests on 150 semiconductors to which it gave 1 to 4 eV, HSE06 missed the measured gap by 0.3 eV on average, and was up to about 1 eV too narrow in ionic ones."}, "notes": ["The change that spin–orbit coupling makes to the gap is from HSE06 made self-consistent with it."], "structure": {"cell": {"a": 9.574}, "sites": [["Cs", "8c", 0.25, 0.25, 0.25], ["Tl", "4a", 0, 0, 0], ["Tl", "4b", 0.5, 0.5, 0.5], ["F", "24e", 0.2269, 0, 0]], "relaxed_in": "r²SCAN", "starting_structure": "a calculated one from the Materials Project"}, "values": {"band_gap_eV": 3.33, "gap_type": "indirect", "valence_top_at": "X", "conduction_bottom_at": "L", "least_direct_gap_eV": 3.9, "least_direct_gap_at": "W", "band_gap_with_spin_orbit_eV": 3.3, "least_direct_gap_with_spin_orbit_eV": 3.89}, "ground_state": {"method": "r²SCAN", "program": "dft", "energy_above_hull_meV_per_atom": 0, "band_gap_eV": 2.59, "band_gap_with_spin_orbit_eV": 2.55, "magnetic_order": "none"}, "run_times": {"this_property": ["HSE06 single point (10 atoms, 4×4×4 k-mesh): 11 s on 16 vCPUs (AMD EPYC).", "HSE06 single point with band energies (10 atoms, 16 k-points, bands at 2 k-points): 9 s on 16 vCPUs (AMD EPYC).", "HSE06+SOC single point with band energies (10 atoms, 16 k-points, bands at 2 k-points): 37 s on 16 vCPUs (AMD EPYC).", "Together these used 15 vCPU-minutes."]}}